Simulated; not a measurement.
{"formula": "Ca3Ti2O7", "space_group": "Cmc2_1", "property": "point defect", "of": {"defect": "interstitial O"}, "method": {"name": "HSE06 supercell at one k-point, with the atoms held where r²SCAN left them after a search in PBEsol, and corrected for its size", "program": "VASP 6.6.1, with our DFT code for the band gap and the permittivities, and pydefect 0.10.1 for the correction", "known_error": "This sort of defect wasn't checked systematically, but donors' levels deeper than 0.1 eV were 0.3 eV from measured ones on average, and anion vacancies' 0.5 eV."}, "notes": ["Charges from +2 to −2 were calculated, in a supercell of 96 atoms whose images lie 10.9 Å apart. There, at one mean-value k-point, away from Γ, VASP relaxed 16 defect structures with PBEsol, and then, with r²SCAN, the best at each charge that the defect held. A relaxation stops, often at its first step in the second functional, once it is predicted to gain under 4 meV more in the first or 8 meV in the second, and that gain is counted. One that runs out of steps may have up to 50 meV left. The size correction (after Kumagai and Oba) uses a static permittivity of 25 to 100 by axis.", "Only its likeliest places were calculated, so a lower one may have been missed. Only the nearest neighbours are listed, so longer bonds may be left out.", "The remaining notes are on the crystal's structure and ground state.", "The gap in r²SCAN is typically 20 to 30% too narrow, by our tests."], "caution": "Some of these results are doubtful; see the notes after them.", "values": {"host_band_gap_eV": 4.06, "stable_charges": [2, 0, -2], "transition_levels": [{"charges": "+2/0", "above_valence_band_eV": 0.9, "below_conduction_band_eV": 3.16}, {"charges": "0/-2", "above_valence_band_eV": 2.83, "below_conduction_band_eV": 1.23}]}, "structure": {"cell": {"a": 19.385, "b": 5.406, "c": 5.451}, "sites": [["Ca", "4a", 0, 0.2462, 0], ["Ca", "8b", 0.1876, 0.2415, 0.0761], ["Ti", "8b", 0.0996, 0.2499, 0.5438], ["O", "4a", 0, 0.3215, 0.5516], ["O", "8b", 0.0843, 0.0388, 0.2446], ["O", "8b", 0.1121, 0.4601, 0.824], ["O", "8b", 0.1976, 0.1861, 0.5164]], "relaxed_in": "r²SCAN", "starting_structure": "a calculated one from the Materials Project"}, "ground_state": {"method": "r²SCAN", "program": "our DFT code", "energy_above_hull_meV_per_atom": 11, "magnetic_order": "none"}, "notes_on_the_results": {"notes": ["VASP then ran HSE06 on five of the defect's structures and on the perfect cell, with the atoms held. Those are the states that were stable in r²SCAN or might become so, and the hybrid hasn't tested any other charge. The valence-band top is the perfect cell's highest level, moved by r²SCAN's step from its k-point to the true top, and the gap of 4.1 eV is HSE06's by our DFT code.", "As the Fermi level rises through the gap, the defect's charge goes from +2 to 0, then −2. (+2/0) lies 0.90 eV above the valence-band top and 3.16 eV below the conduction-band bottom. It takes more than one electron at once (negative U), and there the charge +1 lies 0.14 eV higher. (0/−2) lies 2.83 eV above the valence-band top and 1.23 eV below the conduction-band bottom. It takes more than one electron at once (negative U), and there the charge −1 lies 0.39 eV higher.", "Counting from the valence-band top, the study from r²SCAN's energies, in the same gap, has (+2/+1) at 0.63 eV; (+1/0) at 0.96 eV; (0/−2) at 2.69 eV.", "At a charge of −2, it has 4 Ca at 2.15 to 2.19 Å and 2 O at 2.54 to 2.62 Å, and one O atom has moved 0.8 Å away from it. At a charge of 0, it has 1 O at 1.47 Å. At a charge of +2, it has 2 O at 1.47 to 1.52 Å.", "At a charge of +2, HSE06 leaves a force of 1.4 eV/Å, net of any in the perfect cell, on an atom, so that state might gain up to some tenths of an eV by relaxing.", "In the study in r²SCAN, the last hole at a charge of +2 is bound hardly more deeply, if at all, than one that traps itself in the perfect crystal, which gains 0.65 eV with its self-interaction avoided. So it may belong or pass to the host, and that charge may not be stable. In such a compound of Ti, HSE06's gap may be too wide as well as too narrow, and the levels' depths err with it."]}, "run_times": {"this_property": ["Our DFT code, r²SCAN single point (24 atoms, 36 k-points): 16 s on 4 vCPUs (AMD EPYC).", "Our DFT code, HSE06 single point with band energies (24 atoms, 36 k-points, bands at 3 k-points): 1.9 min on 16 vCPUs (AMD EPYC).", "Our DFT code, r²SCAN single point with band energies (24 atoms, 72 k-points, bands at 4 k-points): 28 s on 4 vCPUs (AMD EPYC).", "Our DFT code, r²SCAN DFPT Γ-point phonons, permittivity and Born charges with their ground state (24 atoms, 75 k-points, further k-points of its own for the field's response): 2.0 min on 16 vCPUs (AMD EPYC).", "pydefect, finite-size charge corrections, 19 runs: 2 to 4 s each on 4 vCPUs, summing to 44 s.", "Its runs, timed or not, include those on the perfect crystal, and the semilocal search for the defect's structures."]}}